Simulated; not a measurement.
{"formula": "YPt2Al5", "space_group": "Immm", "property": "Bader charges", "method": {"name": "r²SCAN, with Bader's analysis of the density", "program": "our DFT code", "known_error": "In our tests on over 100 crystals, our DFT code's and VASP's mean charges of an element differed by 0.01 e in the median, and by about 0.3 e at most, in perchlorates, where our DFT code's match a calculation with all the electrons."}, "notes": ["Sites are numbered by element in the order of the structure's list, and are given only where an element's atoms differ by 0.05 e or more.", "A Bader charge is not an oxidation state: in a salt it's usually smaller, and in an alloy it also counts how the atoms share the space.", "Our own script averages the atoms' charges, and gives any maximum of the density on a bond between two like atoms of a non-metal or metalloid to those atoms.", "Electrons between the atoms, as in an electride, count as an atom's unless the density has a maximum there.", "The values leave out spin–orbit coupling."], "structure": {"cell": {"a": 3.997, "b": 7.388, "c": 9.659}, "sites": [["Y", "2a", 0, 0, 0], ["Pt", "4j", 0.5, 0, 0.2493], ["Al", "2d", 0.5, 0, 0.5], ["Al", "8l", 0, 0.1879, 0.3486]], "relaxed_in": "r²SCAN", "starting_structure": "a calculated one from the Alexandria database"}, "values": {"mean_charges_e": {"Y": 1.79, "Pt": -4.37, "Al": 1.39}, "charges_of_unlike_sites_e": {"Al1": 1.45, "Al2": 1.38}, "mean_basin_volumes_Å3": {"Y": 16.4, "Pt": 37.5, "Al": 10.2}}, "ground_state": {"method": "r²SCAN", "program": "our DFT code", "energy_above_hull_meV_per_atom": 86, "magnetic_order": "none"}, "run_times": {"this_property": ["Our DFT code, r²SCAN single point with Bader charges (8 atoms, 640 k-points): 26 s on 4 vCPUs (Intel Xeon)."]}}